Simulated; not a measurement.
{"formula": "SrGaO(BO3)", "space_group": "Pccn", "property": "spin–orbit splittings at the band edges", "method": {"name": "r²SCAN with spin–orbit coupling", "program": "dft", "known_error": "In our tests on 11 semiconductors with no atom heavier than tellurium, r²SCAN's split-off energies were typically 5% under the measured ones (in Carrier and Wei, arXiv:cond-mat/0403409), while its gaps are usually too narrow, and its spin splittings have had only one test against measurement (Sakano et al., arXiv:1205.3005)."}, "notes": ["The bands, and so the gap, were made self-consistent with spin–orbit coupling, with no atom moved.", "The crystal has an inversion, which with time reversal keeps every level twofold, so no band's spins are split.", "The remaining notes are on the crystal's structure and ground state.", "The gap in r²SCAN is typically 20 to 30% too narrow, by our tests."], "structure": {"cell": {"a": 8.943, "b": 15.324, "c": 5.809}, "sites": [["Sr", "8e", 0.1171, 0.1489, 0.1121], ["Ga", "8e", 0.2387, 0.5512, 0.1292], ["B", "8e", 0.019, 0.6437, 0.8671], ["O", "8e", 0.0708, 0.6177, 0.0818], ["O", "8e", 0.0969, 0.6236, 0.6676], ["O", "8e", 0.1113, 0.1893, 0.6484], ["O", "8e", 0.2259, 0.0196, 0.8812]], "relaxed_in": "r²SCAN", "starting_structure": "a measured one from the Crystallography Open Database"}, "values": {"r²SCAN_gap_without_the_coupling_eV": 4.58, "r²SCAN_gap_with_the_coupling_eV": 4.58, "valence_top_at": "Γ", "conduction_bottom_at": "Γ", "valence_spin_splitting_meV": 0, "valence_spin_splitting_coefficient_α_eV_Å": 0, "conduction_spin_splitting_meV": 0, "conduction_spin_splitting_coefficient_α_eV_Å": 0}, "ground_state": {"method": "r²SCAN", "program": "dft", "energy_above_hull_meV_per_atom": 0, "magnetic_order": "none"}, "notes_on_the_results": {"notes": ["Without the coupling, neither edge is a threefold level that lies clear of the other bands, so no split-off energy is given."]}, "run_times": {"this_property": ["r²SCAN+SOC single point with band energies (56 atoms, 12 k-points, with a search for the band edges over many further k-points): 61 s on 16 vCPUs (AMD EPYC)."]}}